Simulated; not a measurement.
{"formula": "YFeO3", "space_group": "P6_3/mmc", "property": "quasiparticle band gap", "method": {"name": "G₀W₀ from r²SCAN, without phonons or spin–orbit coupling, but for the values that name the coupling", "program": "VASP 6.6.1", "known_error": "In our tests on 16 magnetic insulators of 3d metals, G₀W₀ from r²SCAN missed the measured gap, mostly an optical one, by 0.35 eV on average and by 1.1 at worst, and was usually too narrow."}, "notes": ["The d orbitals of Fe are filled as in the ground state, but neither r²SCAN nor G₀W₀ has a U.", "Whether the gap is direct is judged in the zone of the magnetic cell, which is twice as large as the crystal's primitive cell and folds its bands.", "VASP gives the quasiparticle levels, in the ground state's magnetic order, and our own scripts extrapolate them in k-points and basis and interpolate them between k-points.", "The remaining notes are on the crystal's structure and ground state.", "r²SCAN+U can choose the wrong magnetic order, or give one to a crystal that really has none."], "caution": "Some of these results are doubtful; see the notes after them.", "values": {"band_gap_eV": 2.35, "gap_type": "direct, or nearly so", "least_direct_gap_eV": 2.35, "numerical_error_eV": 0.17, "band_gap_with_spin_orbit_eV": 2.3, "band_gap_in_r²SCAN_eV": 1.3, "quasiparticle_weight_at_valence_top": 0.69, "quasiparticle_weight_at_conduction_bottom": 0.64}, "measured": ["Measured on YFeO3 (Pnma): band gap 2.6 eV (n-type).", "Measured on YFeO3 (Pnma): band gap 2.58 eV.", "Measured on YFeO3 (Pnma): band gap 2.6 eV (n-type electrode).", "Measured on YFeO3 (Pnma): band gap 2.6 eV."], "structure": {"cell": {"a": 3.526, "c": 11.719}, "sites": [["Y", "2a", 0, 0, 0], ["Fe", "2c", "1/3", "2/3", 0.25], ["O", "2b", 0, 0, 0.25], ["O", "4f", "1/3", "2/3", 0.0856]], "relaxed_in": "r²SCAN+U (U = 2.5 eV on Fe)", "starting_structure": "a calculated one from the Materials Cloud three-dimensional crystals database, as copied in the data set Massive Atomic Diversity"}, "ground_state": {"method": "r²SCAN+U", "program": "our DFT code", "energy_above_hull_meV_per_atom": 43, "band_gap_eV": 2.04, "magnetic_order": "antiferromagnetic"}, "notes_on_the_results": {"notes": ["Other k-points, in another valley or along a flat band, lie so near an edge in energy that whether the gap is direct is too close to tell.", "By their charge within the atoms' spheres, at the nearest k-points that were calculated, the states at the top are 44% Fe d and 40% O p, and those at the bottom 76% Fe d and 12% O p. In these runs r²SCAN's own gap is 1.30 eV. The electrons' permittivity ε∞, in the RPA on r²SCAN's orbitals, is 5.2 on the finest mesh. The quasiparticles' weights Z are 0.69 at the top and 0.64 at the bottom.", "Convergence: meshes of 4 and 16 k-points, with the screening and the empty bands cut off at 100 eV, put the two edge states 2.79 eV apart. Extrapolating the mesh changes that by 0.00 eV, and extrapolating the basis by −0.45 eV. These steps are numerical, and only their sum is G₀W₀'s gap. The basis's effect was found on a coarse mesh, in the chemical cell with parallel spins, with cutoffs of up to 400 eV, and carried to these states by a fit on their orbitals. The gap's numerical error is about ±0.17 eV, mostly from the basis.", "With spin–orbit coupling and the spins along c, the gap is 2.30 eV. The shifts are those of like states in PBEsol+U, at the edges' k-points and others near them in energy. They are found in a fixed potential, so any reordering of the d orbitals is left out. Self-consistent r²SCAN+U was tried first, but didn't finish, or didn't reach this state or find its like levels.", "The remaining notes are on the crystal's structure and ground state.", "The crystal lies 43 meV per atom above another structure of this formula, a measured one (COD 2101386) in space group Pnma.", "A non-collinear magnetic order, of which none was calculated, is likely to be lower.", "In its magnetic order, a distortion shifts atoms by up to 0.03 Å, which is averaged out in the structure that is given."]}, "run_times": {"this_property": ["Our DFT code, r²SCAN+U single point with band energies (20 atoms, 162 k-points, bands at 2 k-points, spin-polarised): 15 s on 16 vCPUs (Intel Xeon)."]}}